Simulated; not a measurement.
{"material": "amorphous SiO₂/largely crystalline HfO₂ with an oxide layer of 50% P and 50% W", "family": "dipole layers between amorphous silica and largely crystalline hafnia", "design": {"dopant": "W", "codopant": "P", "share": 50}, "added_cations_1e14_per_cm2": {"P": 3.63, "W": 3.63}, "method": "Learned potentials made this structure. NEP89 quenched the two films, and PET-MAD relaxed them, and then, with every mass set to 25 u, melted the middle of the stack at 5000 K, held it at 3200 K for 4.5 ps, cooled it to 1400 K in 9 ps and then to 100 K, and relaxed it. r²SCAN at 500 eV (PAW, Γ point, dipole correction) then relaxed it for up to 12 steps, towards 0.12 eV/Å. Atoms tagged 0 stayed where the potentials put them, and those tagged 2 moved as one body. The undoped stacks' and crystalline oxides' values were calculated beforehand in the DFT code, with the same PAW files. A threshold shift is the vacuum step of a blank, which is the same stack with a layer of HfO₂, less this stack's. In trials with P alone, no chain of bonds joined the silica to the hafnia in 3 of 16 cells. The shift of such a cell is that of two separate faces with the oxide between them, and not of a bonded gate stack.", "check_against_measurements": "This method missed its check: for six elements, differences between mean shifts were 0.32 V off, where 0.25 was allowed and predicting no change gives 0.44. That supports a large change's direction, and not its size. The other quantities are unchecked. No measured shift was compared for P. No measured shift was compared for W.", "limits": "There is no silicon channel, gate metal or fixed charge, and the layer was put at the interface by hand. The potentials have no explicit long-range electrostatics. PET-MAD's energies favour large dipoles more than r²SCAN's do, so it probably exaggerates differences between layers. The slab's free faces can set its gap. The melt's height is fixed by an assumed volume for each oxide, which the added thickness mostly repeats.", "note": "This is one small glass. Its step scatters from glass to glass by 0.6 to 1.2 V, depending on the layer, so only the mean of many is a prediction. A state's shares are as the DFT code divides it among the atoms, and another division would give other shares.", "zero_of_the_shifts": "The blank only adds HfO₂ to HfO₂, which should shift nothing, yet its vacuum step lies 0.26 ± 0.05 V from that of the stack with no layer, for an unknown cause. So the zero of these shifts is unsure by about that much, and those from the blank were mostly more negative than the measured ones.", "threshold_shift_of_all_cells_V": {"mean": -0.335, "standard_error": 0.097, "cells": 124, "mean_from_the_stack_with_no_layer": -0.058}, "r2SCAN": {"vacuum_step_hafnia_less_silica_eV": -0.657, "slab_gap_eV": 2.586, "highest_filled_state_shares": {"O": 0.96, "Si": 0.0, "Hf": 0.04, "P": 0.0, "W": 0.0}, "lowest_empty_state_shares": {"O": 0.4, "Si": 0.0, "Hf": 0.03, "P": 0.01, "W": 0.57}, "threshold_shift_V": -1.003, "largest_force_left_eV_per_angstrom": 0.098, "dopants": {"P": {"effective_coordination_number": 3.96, "oxygen_bond_angstrom": 1.539, "share_of_its_oxygens_on_Si": 0.0, "share_of_its_oxygens_on_Hf": 0.87}, "W": {"effective_coordination_number": 4.41, "oxygen_bond_angstrom": 1.829, "share_of_its_oxygens_on_Si": 0.22, "share_of_its_oxygens_on_Hf": 0.5}}, "Si_O_Si_bridges": 46, "oxygens_on_one_Si": 4, "O_O_bonds": 0}, "structure_from_the_learned_potentials": {"cell_angstrom": [10.5, 10.5, 31.0], "elements": "O O O O O O Si O O O O Si O Si O O O O O O Si Si O O O Si O O Si Si O O Si O O O Si Si O O O Si O Si O Si O O O O O Si Si Si O O Si Si O Si O Si O Si O O O Si O O O Si O Hf Hf O O Hf O Hf Hf O O Hf O O Hf O O O O O Hf Hf Hf O O O O O O Hf O Hf O O O Hf O Hf O Hf Hf Hf O O Hf O O O O O O Hf O O O O O O O O Hf O O O Hf Hf O O Hf Hf O O P O O P P O O O O O O W O O P O O O W O O O W O W O O O O O", "tags": "011100101001001010101011100101000010110010110100011001110010010011011101122211221122222221111111222122221222111221111121211112221121122121222111111111111111111111111111111111", "positions_angstrom": [[5.513, 0.102, 5.79], [9.717, 0.556, 10.036], [0.013, 6.449, 12.426], [6.334, 6.999, 10.381], [1.048, 9.253, 6.553], [4.401, 6.578, 8.678], [4.343, 3.621, 9.967], [0.268, 1.223, 5.748], [5.476, 0.594, 12.72], [9.171, 1.807, 7.734], [7.974, 6.078, 5.62], [5.041, 2.14, 12.556], [6.774, 4.021, 6.599], [9.333, 6.546, 8.362], [8.096, 0.424, 12.111], [2.059, 8.61, 8.867], [9.486, 8.732, 11.289], [5.366, 3.629, 8.68], [9.434, 6.516, 9.966], [2.837, 3.448, 9.24], [5.142, 7.669, 9.562], [8.251, 4.642, 6.399], [4.321, 4.854, 11.092], [8.023, 6.714, 12.219], [7.442, 2.768, 15.214], [6.03, 10.327, 8.804], [4.247, 4.987, 6.636], [6.364, 0.141, 10.309], [10.263, 1.562, 8.887], [2.502, 8.581, 10.411], [8.074, 7.434, 7.807], [4.642, 2.486, 6.381], [9.298, 1.867, 6.114], [9.106, 3.44, 5.677], [0.069, 0.259, 12.524], [2.879, 0.58, 6.288], [6.609, 10.359, 11.876], [1.464, 6.03, 11.864], [4.71, 0.629, 8.263], [7.489, 8.835, 5.693], [1.922, 0.59, 13.913], [4.408, 0.924, 6.673], [1.772, 7.232, 10.85], [1.654, 0.613, 12.256], [7.22, 0.104, 7.75], [4.215, 5.509, 12.614], [5.75, 8.758, 8.566], [9.016, 5.047, 7.788], [2.831, 7.26, 6.732], [1.84, 1.994, 11.433], [2.189, 9.884, 11.345], [1.318, 0.357, 6.669], [1.547, 7.996, 7.459], [1.607, 3.232, 10.346], [2.696, 5.989, 12.894], [1.368, 4.583, 11.167], [7.268, 7.373, 6.374], [4.265, 6.544, 7.056], [6.569, 8.837, 12.292], [5.257, 3.793, 7.068], [1.049, 0.831, 8.206], [6.555, 7.282, 11.957], [5.643, 7.14, 6.414], [7.098, 10.354, 6.138], [4.63, 2.378, 10.992], [4.103, 8.408, 10.56], [0.276, 7.023, 7.742], [9.42, 10.331, 11.436], [5.286, 6.704, 12.728], [0.243, 2.94, 9.552], [8.124, 0.929, 5.476], [9.379, 7.113, 11.471], [1.876, 2.003, 21.902], [0.401, 1.885, 25.093], [0.402, 7.14, 25.091], [5.654, 3.038, 25.515], [1.248, 7.44, 20.513], [4.029, 2.409, 18.449], [9.155, 8.29, 25.516], [9.152, 9.725, 23.987], [0.467, 0.495, 21.428], [10.311, 2.149, 20.445], [2.146, 8.288, 25.517], [7.401, 7.141, 25.096], [7.401, 0.636, 23.507], [3.9, 0.636, 23.504], [2.151, 4.474, 23.994], [5.652, 8.289, 25.524], [9.152, 5.847, 25.465], [6.09, 6.214, 19.841], [5.7, 4.668, 21.872], [1.889, 3.146, 15.612], [8.927, 8.889, 20.1], [0.768, 4.565, 17.368], [8.757, 2.622, 19.18], [3.798, 2.206, 13.638], [7.405, 3.362, 23.7], [3.901, 5.887, 23.509], [0.404, 5.879, 23.512], [9.316, 9.872, 21.818], [0.403, 3.353, 23.702], [3.901, 7.138, 25.096], [5.648, 0.598, 25.461], [2.15, 9.723, 23.986], [9.751, 7.44, 15.952], [0.401, 8.603, 23.693], [2.154, 5.846, 25.466], [5.653, 4.478, 23.99], [2.349, 3.52, 18.299], [3.528, 0.992, 21.426], [4.386, 2.347, 16.356], [5.651, 9.726, 23.992], [9.155, 4.476, 23.993], [7.452, 5.576, 21.331], [8.922, 7.068, 20.887], [9.198, 4.686, 21.924], [1.607, 9.997, 18.172], [5.511, 0.224, 21.43], [2.149, 3.035, 25.522], [2.532, 1.037, 19.402], [3.902, 3.361, 23.705], [7.77, 4.295, 19.82], [2.044, 4.747, 21.624], [4.348, 5.215, 20.497], [3.792, 2.945, 20.52], [9.15, 0.595, 25.46], [3.902, 8.609, 23.707], [0.401, 0.629, 23.508], [7.395, 5.428, 14.261], [2.893, 6.158, 19.042], [7.4, 5.888, 23.512], [9.952, 1.557, 14.997], [6.677, 5.096, 18.146], [9.152, 3.037, 25.52], [5.65, 5.847, 25.464], [5.005, 4.131, 18.77], [7.402, 1.892, 25.089], [0.276, 5.834, 21.316], [7.4, 8.61, 23.705], [2.15, 0.593, 25.458], [3.9, 1.888, 25.09], [1.628, 3.211, 20.264], [2.216, 9.992, 21.796], [3.74, 7.171, 21.019], [9.01, 7.079, 17.302], [4.569, 4.67, 13.947], [7.036, 9.558, 19.828], [6.363, 0.406, 20.145], [0.879, 7.507, 15.94], [6.237, 3.097, 12.999], [2.546, 0.568, 16.569], [9.899, 4.13, 15.85], [10.355, 2.803, 17.803], [8.482, 1.336, 17.509], [7.576, 6.654, 17.089], [8.969, 2.602, 16.23], [5.356, 0.89, 19.071], [0.376, 4.68, 19.658], [2.695, 7.419, 19.92], [2.886, 8.77, 19.198], [1.101, 8.484, 14.761], [0.146, 9.986, 19.576], [2.988, 1.858, 15.31], [1.368, 6.082, 15.894], [9.059, 9.55, 14.428], [5.809, 4.694, 16.312], [6.294, 4.218, 14.64], [0.124, 10.19, 16.594], [0.035, 10.271, 14.832], [9.848, 5.971, 17.911], [9.047, 8.32, 18.166], [7.472, 1.449, 20.279], [7.943, 3.702, 17.54], [1.39, 8.151, 17.226]]}, "structure_after_r2SCAN": {"cell_angstrom": [10.5, 10.5, 31.0], "elements": "O O O O O O Si O O O O Si O Si O O O O O O Si Si O O O Si O O Si Si O O Si O O O Si Si O O O Si O Si O Si O O O O O Si Si Si O O Si Si O Si O Si O Si O O O Si O O O Si O Hf Hf O O Hf O Hf Hf O O Hf O O Hf O O O O O Hf Hf Hf O O O O O O Hf O Hf O O O Hf O Hf O Hf Hf Hf O O Hf O O O O O O Hf O O O O O O O O Hf O O O Hf Hf O O Hf Hf O O P O O P P O O O O O O W O O P O O O W O O O W O W O O O O O", "tags": "011100101001001010101011100101000010110010110100011001110010010011011101122211221122222221111111222122221222111221111121211112221121122121222111111111111111111111111111111111", "positions_angstrom": [[5.513, 0.102, 5.79], [9.694, 0.546, 10.01], [0.05, 6.449, 12.428], [6.368, 6.965, 10.345], [1.048, 9.253, 6.553], [4.401, 6.578, 8.678], [4.342, 3.579, 9.95], [0.268, 1.223, 5.748], [5.518, 0.543, 12.679], [9.171, 1.807, 7.734], [7.974, 6.078, 5.62], [5.107, 2.081, 12.434], [6.774, 4.021, 6.599], [9.333, 6.546, 8.362], [8.148, 0.363, 12.145], [2.059, 8.61, 8.867], [9.518, 8.713, 11.259], [5.366, 3.629, 8.68], [9.46, 6.503, 9.96], [2.837, 3.448, 9.24], [5.17, 7.656, 9.554], [8.251, 4.642, 6.399], [4.35, 4.769, 11.101], [8.055, 6.694, 12.195], [7.651, 2.637, 15.033], [6.03, 10.327, 8.804], [4.247, 4.987, 6.636], [6.445, 0.123, 10.294], [10.263, 1.562, 8.887], [2.561, 8.618, 10.392], [8.074, 7.434, 7.807], [4.642, 2.486, 6.381], [9.298, 1.867, 6.114], [9.106, 3.44, 5.677], [0.16, 0.236, 12.436], [2.879, 0.58, 6.288], [6.667, 10.309, 11.86], [1.514, 6.052, 11.877], [4.71, 0.629, 8.263], [7.489, 8.835, 5.693], [2.064, 0.518, 13.787], [4.408, 0.924, 6.673], [1.838, 7.318, 10.951], [1.718, 0.651, 12.164], [7.22, 0.104, 7.75], [4.269, 5.426, 12.625], [5.75, 8.758, 8.566], [9.016, 5.047, 7.788], [2.831, 7.26, 6.732], [1.842, 2.084, 11.437], [2.289, 9.995, 11.203], [1.318, 0.357, 6.669], [1.547, 7.996, 7.459], [1.594, 3.281, 10.323], [2.742, 5.888, 12.9], [1.373, 4.67, 11.071], [7.268, 7.373, 6.374], [4.265, 6.544, 7.056], [6.578, 8.789, 12.263], [5.257, 3.793, 7.068], [1.049, 0.831, 8.206], [6.583, 7.235, 11.926], [5.643, 7.14, 6.414], [7.098, 10.354, 6.138], [4.655, 2.281, 10.886], [4.153, 8.414, 10.551], [0.276, 7.023, 7.742], [9.463, 10.309, 11.417], [5.312, 6.65, 12.682], [0.231, 2.944, 9.546], [8.124, 0.929, 5.476], [9.416, 7.1, 11.466], [2.139, 1.807, 21.703], [0.656, 1.672, 24.897], [0.656, 6.927, 24.895], [5.909, 2.825, 25.318], [1.462, 7.232, 20.279], [4.349, 2.268, 18.278], [9.41, 8.076, 25.32], [9.407, 9.512, 23.791], [0.729, 0.3, 21.249], [10.62, 1.917, 20.198], [2.401, 8.074, 25.321], [7.656, 6.928, 24.9], [7.656, 0.423, 23.31], [4.155, 0.422, 23.308], [2.406, 4.261, 23.798], [5.907, 8.076, 25.327], [9.407, 5.634, 25.268], [6.335, 6.094, 19.692], [5.965, 4.48, 21.68], [2.106, 3.106, 15.522], [9.214, 8.714, 19.902], [1.104, 4.414, 17.147], [9.086, 2.565, 19.004], [3.862, 2.199, 13.487], [7.66, 3.149, 23.504], [4.156, 5.674, 23.313], [0.659, 5.665, 23.315], [9.579, 9.669, 21.628], [0.658, 3.14, 23.506], [4.156, 6.925, 24.899], [5.903, 0.385, 25.265], [2.405, 9.51, 23.79], [10.059, 7.278, 15.757], [0.656, 8.389, 23.497], [2.409, 5.632, 25.27], [5.908, 4.265, 23.794], [2.625, 3.334, 18.133], [3.796, 0.803, 21.252], [4.594, 2.166, 16.153], [5.906, 9.513, 23.796], [9.41, 4.263, 23.797], [7.707, 5.433, 21.158], [9.186, 6.895, 20.701], [9.436, 4.492, 21.727], [1.881, 9.821, 18.002], [5.792, 0.139, 21.129], [2.404, 2.822, 25.326], [2.9, 0.824, 19.18], [4.157, 3.148, 23.509], [8.014, 4.19, 19.628], [2.289, 4.554, 21.427], [4.607, 5.037, 20.35], [4.062, 2.753, 20.341], [9.405, 0.382, 25.264], [4.157, 8.396, 23.51], [0.656, 0.415, 23.312], [7.566, 5.269, 14.12], [3.101, 5.955, 18.818], [7.655, 5.675, 23.316], [10.174, 1.406, 14.869], [6.93, 4.991, 17.991], [9.407, 2.824, 25.323], [5.904, 5.634, 25.268], [5.273, 3.998, 18.628], [7.657, 1.679, 24.893], [0.513, 5.629, 21.123], [7.655, 8.396, 23.509], [2.405, 0.38, 25.262], [4.155, 1.675, 24.894], [1.894, 3.021, 20.07], [2.475, 9.798, 21.598], [3.943, 6.969, 20.811], [9.333, 6.906, 17.108], [4.708, 4.589, 13.922], [7.371, 9.476, 19.594], [6.699, 0.33, 19.885], [1.184, 7.369, 15.737], [6.326, 3.027, 12.832], [2.672, 0.441, 16.351], [10.15, 4.017, 15.637], [10.639, 2.689, 17.561], [8.756, 1.267, 17.361], [7.906, 6.466, 16.887], [9.206, 2.518, 16.055], [5.764, 0.817, 18.754], [0.562, 4.434, 19.491], [2.913, 7.211, 19.698], [3.142, 8.569, 19.011], [1.384, 8.378, 14.579], [0.439, 9.787, 19.4], [3.136, 1.767, 15.17], [1.685, 5.95, 15.66], [9.297, 9.38, 14.303], [6.022, 4.541, 16.196], [6.468, 4.063, 14.519], [0.298, 9.982, 16.491], [0.252, 10.123, 14.737], [10.207, 5.827, 17.718], [9.339, 8.143, 17.975], [7.798, 1.371, 20.086], [8.22, 3.631, 17.353], [1.703, 8.001, 17.021]]}, "run_times": ["melt and quench of 2 cells with the learned potential PET-MAD, 64 runs (174 atoms): 2,220 to 6,675 s each on 4 vCPUs (AMD EPYC, Intel Xeon).", "r²SCAN relaxation, 128 runs (174 atoms): 137 to 687 s each on 16 vCPUs (AMD EPYC, Intel Xeon).", "HSE06 single point, 4 runs (174 atoms): 412 to 804 s each on 16 vCPUs (AMD EPYC, Intel Xeon)."]}